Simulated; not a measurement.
{"formula": "Tl3Mg2UTe6", "space_group": "C2/m", "property": "altermagnetism and spin splitting", "method": {"name": "r²SCAN+rVV10", "program": "dft", "known_error": "Its classing of a given order agreed with a second analysis for all 137 antiferromagnets in our tests, so it is as sure as the calculated order and structure."}, "notes": ["These values belong to the calculated collinear order, which may well not be the real one, and another order would have others.", "The values leave out spin–orbit coupling.", "The remaining notes are on the crystal's structure and ground state.", "A partly filled 5f shell has several states in r²SCAN, and a calculation can end in one that is up to 0.1 eV per atom above the lowest, with another gap and another ranking of the magnetic orders.", "The moments on uranium are the spins alone, without the orbital moment, which opposes the spin and is usually as large or larger. The real moments on uranium, and their order, may be quite different, or they may vanish.", "With moments on an open 5f shell, the gap in r²SCAN+rVV10 was typically one to two thirds of HSE06's in our tests, both without spin–orbit coupling, which may narrow them.", "r²SCAN+rVV10 can choose the wrong magnetic order, or give one to a crystal that really has none."], "caution": "The crystal's structure or ground state is in some doubt; see the notes after the results.", "values": {"is_altermagnet": false, "largest_spin_moment_within_a_sphere_μB": 1.8}, "structure": {"cell": {"a": 7.435, "b": 12.887, "c": 8.422, "beta": 107.05}, "sites": [["Tl", "2a", 0, 0, 0], ["Tl", "4g", 0, 0.3343, 0], ["Mg", "4h", 0, 0.1671, 0.5], ["U", "2d", 0, 0.5, 0.5], ["Te", "4i", 0.2366, 0, 0.7113], ["Te", "8j", 0.2368, 0.3333, 0.709]], "relaxed_in": "r²SCAN+rVV10", "starting_structure": "a calculated one from the Alexandria database"}, "ground_state": {"method": "r²SCAN+rVV10", "program": "dft", "energy_above_hull_meV_per_atom": 17, "magnetic_order": "antiferromagnetic"}, "notes_on_the_results": {"notes": ["In the calculated order, spins are parallel out to 7.44 Å, and opposed in all of the U–U pairs at 8.42 Å and in all at 9.46 Å. The real crystal's pattern can be another.", "It isn't an altermagnet, since a translation takes one spin's atoms to the other's, which makes the two spins' bands the same at every k-point. None of the orders that were searched is one.", "The remaining notes are on the crystal's structure and ground state.", "The ground state's band edges weren't searched for again with spin–orbit coupling, so its gap with that may be too wide."]}}